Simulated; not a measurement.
{"formula": "CrFeSb", "space_group": "F-43m", "property": "Mössbauer parameters", "of": {"nucleus": "121Sb"}, "method": {"name": "r²SCAN", "program": "dft", "known_error": "In our tests its isomer shifts missed 16 measured ones by 0.5 mm/s on average, and its quadrupole couplings missed 83 measured ones of various elements, three of them Sb's, by 10% in the median."}, "notes": ["The parameters are for atoms at rest. Velocities are for the γ ray of 37.13 keV.", "The hyperfine field rests on the calculated magnetic order, leaves out its orbital and dipolar parts, and isn't given as a value. At Sb in Pd₂MnSb it was 15% too large (Phys. Rev. C 13, OSTI 7362589).", "The isomer shift is against InSb, from the density at the nucleus by a straight line that is fitted to the measured shifts of 16 sites. In our tests that line put InSb itself at +0.47 mm/s, and not at zero. How well it ranks similar crystals hasn't been tested.", "The values leave out spin–orbit coupling.", "The remaining notes are on the crystal's structure and ground state.", "r²SCAN puts the magnetic metals Cr, Fe and Co too low in energy beside many of their compounds, so one that has been made can seem unstable, most of all where that element is among its competing phases.", "r²SCAN can give a metal moments that are too large, or that the real one lacks, and can choose the wrong order.", "r²SCAN's large moments on Cr made several metals' volumes over 5% too large in our tests."], "structure": {"cell": {"a": 6.032}, "sites": [["Cr", "4a", 0, 0, 0], ["Fe", "4c", 0.25, 0.25, 0.25], ["Sb", "4b", 0.5, 0.5, 0.5]], "relaxed_in": "r²SCAN", "starting_structure": "a calculated one from the Open Quantum Materials Database"}, "values": {"sites": {"Sb": {"isomer_shift_mm_per_s": 2.07, "quadrupole_coupling_mm_per_s": 0, "contact_hyperfine_field_T": null}}}, "ground_state": {"method": "r²SCAN", "program": "dft", "energy_above_hull_meV_per_atom": 182, "magnetic_order": "ferrimagnetic"}, "notes_on_the_results": {"notes": ["At Sb the calculation gives a contact hyperfine field of +15.6 T, counted as positive along the crystal's net spin moment.", "By Löwdin's projections, Sb's valence shell holds 1.62 s and 3.97 p electrons. These counts move charge from anions to cations, so they compare only between sites with like neighbours, and to about 0.03 electron. In a few test crystals an s electron was worth about −19 mm/s of shift, and a p electron +1."]}, "run_times": {"this_property": ["r²SCAN single point with electric field gradients (3 atoms, 26×26×26 k-mesh, spin-polarised): 38 s on 16 vCPUs (AMD EPYC).", "r²SCAN single point with electric field gradients (3 atoms, 19×19×19 k-mesh, spin-polarised): 71 s on 4 vCPUs (Intel Xeon).", "r²SCAN single point (3 atoms, 16×16×16 k-mesh, spin-polarised): 50 s on 4 vCPUs (AMD EPYC).", "Together these used 18 vCPU-minutes."]}}